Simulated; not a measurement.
{"formula": "Ag2InGaSe4", "space_group": "I-4", "property": "point defect", "of": {"defect": "N on Se's site"}, "method": {"name": "DD-RSH-CAM supercell at one k-point, with the atoms held where r²SCAN+rVV10 left them after a search in PBEsol, and corrected for its size", "program": "VASP 6.6.1, with our DFT code for the band gap and the permittivities, and pydefect 0.10.1 for the correction", "known_error": "Four deep acceptors' levels were 0.4 to 1.2 eV deeper than measured."}, "notes": ["Charges from +1 to −1 were calculated, in a supercell of 48 atoms whose images lie 11.1 Å apart. There, at one mean-value k-point, away from Γ, VASP relaxed eight defect structures with PBEsol, and then, with r²SCAN+rVV10, the best at each charge that the defect held. A relaxation stops, often at its first step in the second functional, once it is predicted to gain under 4 meV more in the first or 8 meV in the second, and that gain is counted. One that runs out of steps may have up to 50 meV left. The size correction (after Kumagai and Oba) uses a static permittivity of 10.7 to 11.0 by axis.", "Only the nearest neighbours are listed, so longer bonds may be left out.", "The remaining notes are on the crystal's structure and ground state.", "r²SCAN+rVV10 puts Cu's and Ag's filled d levels too high, so such a compound's gap is typically 0.6 to 1.1 eV too narrow, and can close."], "caution": "Some of these results are doubtful; see the notes after them.", "values": {"host_band_gap_eV": 1.6, "stable_charges": [0, -1], "transition_levels": [{"charges": "0/-1", "above_valence_band_eV": 0.46, "below_conduction_band_eV": 1.14}]}, "structure": {"cell": {"a": 6.048, "c": 11.377}, "sites": [["Ag", "2a", 0, 0, 0], ["Ag", "2c", 0, 0.5, 0.25], ["In", "2b", 0, 0, 0.5], ["Ga", "2d", 0, 0.5, 0.75], ["Se", "8g", 0.2316, 0.2643, 0.6312]], "relaxed_in": "r²SCAN+rVV10", "starting_structure": "a calculated one from the Materials Project"}, "ground_state": {"method": "r²SCAN+rVV10", "program": "our DFT code", "energy_above_hull_meV_per_atom": 1, "magnetic_order": "none"}, "notes_on_the_results": {"notes": ["VASP then ran DD-RSH-CAM on three of the defect's structures and on the perfect cell, with the atoms held. Those are the states that were stable in r²SCAN or might become so, and the hybrid hasn't tested any other charge. The valence-band top is the perfect cell's highest level, moved by r²SCAN's step from its k-point to the true top, and the gap of 1.6 eV is DD-RSH-CAM's by our DFT code. DD-RSH-CAM's share of exact exchange falls from 100% at short range to 12% at long range, which is the inverse of the crystal's electronic permittivity, and is half way between at 0.4 Å.", "As the Fermi level rises through the gap, the defect's charge goes from 0 to −1. (0/−1) lies 0.46 eV above the valence-band top and 1.14 eV below the conduction-band bottom. No positive state was found to be stable in the gap (though the crossing (+1/0) lies only 0.45 eV inside the valence band).", "Counting from the valence-band top, the study from r²SCAN+rVV10's energies, in HSE06's gap of 1.2 eV, has (0/−1) at 0.36 eV. That puts (0/−1) 0.83 eV below HSE06's conduction-band bottom.", "At a charge of −1, it has 1 Ga at 1.87 Å, 1 In at 2.11 Å and 2 Ag at 2.22 Å, where Se had 1 Ga at 2.41 Å, 1 In at 2.60 Å and 2 Ag at 2.64 Å, and lies 0.3 Å off the site. At a charge of 0, with one unpaired electron and 54% of the atoms' spin on one N, it has 1 Ga at 1.90 Å, 1 In at 2.14 Å and 2 Ag at 2.21 Å, where Se had 1 Ga at 2.41 Å, 1 In at 2.60 Å and 2 Ag at 2.64 Å, and lies 0.3 Å off the site.", "At a charge of 0, DD-RSH-CAM leaves a force of 0.8 eV/Å, net of any in the perfect cell, on an atom, so that state might gain up to some tenths of an eV by relaxing."]}, "run_times": {"this_property": ["Our DFT code, r²SCAN DFPT permittivity and Born charges with their ground state (8 atoms, 200 k-points, further k-points of its own for the field's response): 78 s on 16 vCPUs (AMD EPYC).", "Our DFT code, RPA@r²SCAN dielectric matrix at one q-point with its ground state (8 atoms, 4 k-points, 868 empty bands, 150 eV screening cutoff): 17 s on 16 vCPUs (AMD EPYC).", "Our DFT code, DD-RSH-CAM single point (8 atoms, 75 k-points): 38 s on 16 vCPUs (AMD EPYC).", "Our DFT code, r²SCAN single point, 2 runs (8 atoms): 7 s (4×4×4 k-mesh) and 19 s (200 k-points) on 4 vCPUs (AMD EPYC).", "Our DFT code, r²SCAN single point with band energies, 2 runs (8 atoms, 5×5×5 k-mesh): 12 s (bands at 3 k-points) and 23 s (bands at 97 k-points) on 4 vCPUs (AMD EPYC).", "Our DFT code, HSE06 single point (8 atoms, 75 k-points): 30 s on 16 vCPUs (AMD EPYC).", "Our DFT code, r²SCAN single point with band energies (8 atoms, 5×5×5 k-mesh, bands at 4 k-points): 10 s on 4 vCPUs (AMD EPYC).", "Our DFT code, r²SCAN DFPT Γ-point phonons, permittivity and Born charges with their ground state (8 atoms, 200 k-points, further k-points of its own for the field's response): 5.1 min on 4 vCPUs (Intel Xeon 6975P-C).", "pydefect, finite-size charge corrections, 14 runs: 1 to 5 s each on 4 vCPUs, summing to 37 s.", "Its runs, timed or not, include those on the perfect crystal, and the semilocal search for the defect's structures."]}}